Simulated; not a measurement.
{"formula": "Lu3TaO7", "space_group": "C222_1", "property": "Seebeck coefficient against doping and temperature", "of": {"carriers": "electrons"}, "method": {"name": "Boltzmann equation at a constant relaxation time, on r²SCAN's bands with spin–orbit coupling", "program": "The DFT code and BoltzTraP2 26.3.1", "known_error": "In our only tests with gaps over 1 eV in r²SCAN, on three oxides and TiCoSb, whose gaps reach 2.2 eV, it fell short of all 14 measured coefficients, typically by a third."}, "notes": ["BoltzTraP2 interpolated the bands from 124 k-points that symmetry leaves distinct, and misses further points near the edges by about 1 meV.", "Each mass is that of one parabolic band with as many electrons and the same conductivity or Seebeck coefficient.", "The values without an axis are for grains of all orientations side by side.", "While one sign of carrier conducts, the coefficient depends on how the relaxation time changes with energy, and not on its length. The second set of values has scattering in proportion to the density of states, which in doped crystals missed measurements by more, nearly always falling short, and sometimes had the wrong sign.", "Doping only moves the Fermi level in the static crystal's bands, which is crude at 10²¹ per cm³. Phonon drag and polarons are left out, and whether the crystal can be so doped or so heated isn't calculated.", "The remaining notes are on the crystal's structure and ground state.", "In a wide-gap oxide of Ti, V, Nb, Ta, Mo or W, the gap in r²SCAN is typically 0 to 15% below the measured edge of absorption, by our tests.", "With spin–orbit coupling a gap in r²SCAN is usually too narrow, so it needn't be nearer the real one than the gap without."], "caution": "Some of these results are doubtful; see the notes after them.", "structure": {"cell": {"a": 7.437, "b": 10.325, "c": 7.306}, "sites": [["Lu", "4a", 0.0393, 0, 0], ["Lu", "8c", 0.2321, 0.2675, 0.7595], ["Ta", "4a", 0.5028, 0, 0], ["O", "4b", 0, 0.1291, 0.25], ["O", "4b", 0, 0.5727, 0.25], ["O", "4b", 0, 0.8596, 0.25], ["O", "8c", 0.1794, 0.3698, 0.0477], ["O", "8c", 0.2075, 0.3763, 0.475]], "relaxed_in": "r²SCAN", "starting_structure": "a calculated one from the Materials Project"}, "values": {"net_doping_per_cm3": [1e+18, 1e+19, 1e+20, 1e+21], "seebeck_coefficient_microvolt_per_K": {"300 K": [-602, -406, -224, -98], "600 K": [-725, -527, -332, -155], "900 K": [-774, -576, -378, -186]}, "seebeck_coefficient_with_scattering_by_density_of_states_microvolt_per_K": {"300 K": [-510, -314, -131, -31], "600 K": [-627, -429, -236, -79], "900 K": [-696, -498, -302, -123]}, "seebeck_coefficient_by_axis_microvolt_per_K": {"a": {"300 K": [-576, -380, -201, -98], "600 K": [-705, -507, -313, -140], "900 K": [-754, -556, -359, -167]}, "b": {"300 K": [-583, -387, -203, -61], "600 K": [-681, -483, -287, -104], "900 K": [-728, -530, -332, -139]}, "c": {"300 K": [-613, -417, -235, -106], "600 K": [-737, -539, -344, -166], "900 K": [-784, -586, -388, -196]}}, "conductivity_over_relaxation_time_1e18_per_ohm_m_s": {"300 K": [0.014, 0.14, 1.4, 11], "600 K": [0.011, 0.1, 1.0, 8.8], "900 K": [0.008, 0.08, 0.79, 7.0]}, "conductivity_over_relaxation_time_by_axis_1e18_per_ohm_m_s": {"a": {"300 K": [0.0058, 0.057, 0.51, 3.3], "600 K": [0.0035, 0.035, 0.34, 2.7], "900 K": [0.0024, 0.024, 0.24, 2.0]}, "b": {"300 K": [0.009, 0.089, 0.82, 4.9], "600 K": [0.0051, 0.051, 0.48, 3.3], "900 K": [0.0031, 0.031, 0.3, 2.3]}, "c": {"300 K": [0.028, 0.28, 2.8, 24], "600 K": [0.023, 0.23, 2.3, 20], "900 K": [0.018, 0.18, 1.8, 17]}}, "fermi_level_above_the_conduction_band_bottom_eV": {"300 K": [-0.11, -0.05, 0.02, 0.12], "600 K": [-0.3, -0.18, -0.06, 0.08], "900 K": [-0.52, -0.34, -0.16, 0.04]}, "conductivity_mass_in_electron_masses": {"300 K": [2.0, 2.0, 2.1, 2.7], "600 K": [2.7, 2.7, 2.7, 3.2], "900 K": [3.5, 3.5, 3.6, 4.0]}, "seebeck_mass_in_electron_masses": {"300 K": [2.3, 2.3, 2.5, 3.5], "600 K": [3.0, 3.0, 3.0, 3.2], "900 K": [2.9, 2.9, 2.9, 2.8]}, "highest_power_factor_over_relaxation_time_1e10_W_per_m_K2_s": {"300 K": 10, "600 K": 21, "900 K": 24}, "doping_at_that_power_factor_per_cm3": {"300 K": 7e+20, "600 K": 9e+20, "900 K": 1e+21}, "seebeck_coefficient_at_that_power_factor_microvolt_per_K": {"300 K": -113, "600 K": -166, "900 K": -186}, "gap_of_these_bands_eV": 3.69}, "ground_state": {"method": "r²SCAN", "program": "dft", "energy_above_hull_meV_per_atom": 14, "magnetic_order": "none"}, "notes_on_the_results": {"notes": ["The bands have a gap of 3.69 eV, against a gap of 3.82 eV without spin–orbit coupling.", "Within 0.3 eV of their bottom, the conduction bands have minima at Γ (one valley), at Γ (one valley, 0.11 eV higher) and at the zone-boundary point k = (0, 1, 0) (one valley, 0.13 eV higher). Here k is in the reciprocal axes of the conventional cell. Valleys with a barrier of under 15 meV between them count as one.", "The highest power factor is sought among the dopings of 10¹⁷ to 10²¹ per cm³ that give the coefficient the carriers' own sign, and leave the Fermi level within 0.5 eV of the gap. At 900 K it is still rising at one of those limits.", "The remaining notes are on the crystal's structure and ground state.", "Another structure of this formula, one built by analogy with a form of Er₃TaO₇, in space group P-1, lies 6 meV per atom below the crystal."]}, "run_times": {"this_property": ["r²SCAN+SOC single point with band energies, 3 runs (22 atoms, 36 k-points): from 30 s (bands at 14 k-points) to 2.4 min (bands at 114 k-points) on 16 vCPUs (AMD EPYC), summing to 3.4 min.", "BoltzTraP2, band interpolation and Boltzmann transport (22 atoms, 50 bands, 124 irreducible k-points): 11 s on 4 vCPUs (Intel Xeon).", "BoltzTraP2, band interpolation and search for valleys (22 atoms, 50 bands, 124 irreducible k-points): 3 s on 4 vCPUs (Intel Xeon).", "Together these used 56 vCPU-minutes."]}}